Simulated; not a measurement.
{"material": "ZrW₂ on 4H-SiC(000-1)", "family": "contacts to silicon carbide", "design": {"semiconductor": "4H-SiC", "face": "(000-1)", "contact": "ZrW2"}, "name": "ZrW₂ on 4H-SiC(000-1)", "semiconductor": "4H-SiC", "semiconductor_face": "(000-1)", "contact": "ZrW2", "contact_structure": "relaxed from COD 1540828", "contact_space_group": "Fd-3m", "spin": "none, so any magnetic order is left out", "terminating_element": null, "segregated_element": null, "method": "Periodic cells of alternating semiconductor and contact, each with two interfaces and its own orientation of the contact, which takes the strain. The learned potential PET-MAD chose each cell's endings and arrangement. Our DFT code then relaxed all but the semiconductor's middle in r²SCAN (PAW, 480 eV). A barrier joins r²SCAN's Fermi level to the bulk's HSE06 band edges through the electrostatic potential in that middle, with spin–orbit coupling in the valence edge. It is the named face's, and the interface energy is the mean of that face's and the opposite one's. The interface energy is against the bulk semiconductor and the strained contact, whose strain energy is the learned potential's, at the chemical potentials given, which are in the middle of any range that is left free, and against the pure element for any added atoms. That with no reservoir has each cell at the potentials that favour it least, of those that the two crystals allow. A relaxation has settled once its forces are under 0.12 eV/Å and the next step promises under 0.03 eV, or once they are under 0.35 eV/Å and two steps have gained under 0.03 eV.", "check_against_measurements": {"summary": "This method failed its comparison with measurements on such contacts. Against 8 published barriers of cleanly laid or reacted contacts on bare 6H-SiC, it was 0.39 eV off (root mean square), and 0.18 eV too high on average. Seven more, on oxygen-covered 3C-SiC, were 0.71 eV too low. Over all 15, the difference between two contacts was 0.51 eV off, which is worse than the 0.41 eV of predicting none, and had the right sign in only 12 of 23 pairs that differ by 0.2 eV or more. Most compounds, and interface energies, are unchecked. The calculated gaps are 0.11 to 0.14 eV under the measured ones in Hara's thesis (Kyoto University). So these values are this method's, and aren't known to be a real contact's.", "properties": {}}, "notes": ["on this polar face the barrier is rough, as the potential's slope in the semiconductor's middle is followed in a straight line to the face", "every interface is clean and at 0 K; the search lets the outer 3 to 4 Å of each crystal mix, which for a reactive metal can take up most or all of the contact, as that may be only 11 Å thick", "the search is short and can miss the lowest arrangement, and the barriers have no image lowering or band bending", "the k-mesh is shifted to leave out the zone's centre, so states at a band's very edge aren't sampled; a negative barrier means that the Fermi level lies in the band, and its size is rough", "VASP supplied the band edges' small steps from the k-mesh to the true extrema, and the spin–orbit shift", "the search could add or remove outer atoms, so the element that meets the contact needn't be the one that usually ends this face"], "caution": "Some of these results are doubtful; see the notes after them.", "electron_barrier_eV": 1.51, "hole_barrier_eV": 1.63, "hse06_band_gap_eV": 3.14, "interface_energy_J_per_m2": 0.72, "interface_energy_with_no_reservoir_J_per_m2": 1.3, "values_are": "means over the cells", "cells_without_a_result": 0, "barrier_standard_error_eV": 0.27, "barrier_standard_error_is": "from the 0.27 eV by which such a contact's cells usually scatter", "chemical_potentials_against_the_elements_eV": {"Si": -0.36, "C": -0.36, "Zr": -0.21, "W": -0.1}, "cells": [{"contact_face": "(111)", "contact_strains_percent": [-1.3, -1.3], "area_angstrom2": 24.6, "formula": "C27Si30W13Zr10", "electron_barrier_eV": 1.51, "hole_barrier_eV": 1.63, "interface_energy_J_per_m2": 0.72, "rough_electron_barrier_at_the_opposite_face_eV": 1.08, "k_mesh": [6, 6, 1], "largest_force_eV_per_angstrom": 0.09, "relaxation_settled": true, "thickest_mixed_layer_angstrom": 2.3, "contact_atoms": 23, "contact_atoms_over_3.6_angstrom_from_the_semiconductors": 15, "structure_from_the_learned_potential": {"lattice_angstrom": [[4.614, 2.664, 0.0], [-4.614, 2.664, 0.0], [-2.663, 0.481, 41.87]], "species": ["W", "W", "W", "Zr", "W", "Zr", "Si", "Si", "Si", "C", "C", "C", "Si", "Si", "Si", "C", "C", "C", "Si", "Si", "Si", "C", "C", "C", "Si", "Si", "Si", "C", "C", "C", "Si", "Si", "Si", "C", "C", "C", "Si", "Si", "Si", "C", "C", "C", "Si", "Si", "Si", "C", "C", "C", "Si", "Si", "Si", "C", "C", "C", "Si", "Si", "Si", "C", "C", "C", "Zr", "Si", "Zr", "Si", "Si", "Zr", "W", "Zr", "W", "W", "W", "Zr", "W", "Zr", "W", "W", "W", "Zr", "W", "Zr"], "cartesian_positions_angstrom": [[1.536, 3.562, -14.762], [-0.751, 2.237, -14.76], [-0.753, 4.879, -14.761], [-3.07, 3.557, -13.003], [0.004, 3.559, -12.34], [-1.535, 0.892, -12.319], [-1.558, 2.727, -10.374], [-4.55, 2.653, -10.374], [1.497, 2.619, -10.372], [-1.538, 0.89, -9.819], [-0.0, 3.554, -9.76], [-3.076, 3.553, -9.71], [3.076, 3.555, -7.9], [0.0, 3.554, -7.861], [-3.076, 3.554, -7.837], [1.541, 4.435, -7.26], [-1.534, 4.449, -7.26], [-0.008, 1.779, -7.26], [-0.004, 1.777, -5.351], [1.541, 4.438, -5.35], [-1.536, 4.446, -5.351], [1.538, 0.89, -4.732], [-1.538, 0.89, -4.724], [0.0, 3.553, -4.728], [1.538, 0.888, -2.832], [-1.538, 0.888, -2.832], [0.0, 3.552, -2.832], [-1.538, 2.664, -2.209], [0.0, 0.0, -2.209], [1.538, 2.664, -2.209], [-1.538, 2.664, -0.315], [0.0, 0.0, -0.315], [1.538, 2.664, -0.315], [1.538, 0.888, 0.315], [-1.538, 0.888, 0.315], [0.0, 3.552, 0.315], [1.538, 0.888, 2.203], [-1.538, 0.888, 2.203], [0.0, 3.552, 2.203], [0.0, 1.776, 2.826], [1.538, 4.44, 2.826], [-1.538, 4.44, 2.826], [0.0, 1.775, 4.721], [1.538, 4.44, 4.722], [-1.54, 4.438, 4.722], [1.534, 0.887, 5.361], [-1.536, 0.886, 5.352], [-0.0, 3.552, 5.351], [-0.003, 3.548, 7.235], [-1.533, 0.888, 7.237], [-3.078, 3.547, 7.254], [-1.533, 2.658, 7.853], [1.541, 2.672, 7.854], [-0.009, 5.315, 7.884], [1.567, 2.687, 9.743], [-1.549, 2.693, 9.75], [0.007, 5.249, 9.795], [1.551, 0.897, 10.33], [-1.523, 0.929, 10.421], [-0.012, 3.497, 10.445], [0.308, 1.638, 12.001], [2.387, 3.781, 12.361], [-1.258, 4.007, 13.243], [-3.523, 2.629, 14.15], [1.075, 2.795, 14.274], [-1.13, 1.359, 15.351], [2.002, 1.346, 16.034], [0.392, 4.049, 16.596], [0.428, 1.374, 18.199], [2.738, 2.709, 18.205], [-1.872, 2.697, 18.205], [0.426, 4.038, 19.888], [-1.111, 1.374, 20.426], [1.964, 1.374, 21.004], [-0.344, 2.705, 22.665], [4.271, 2.706, 22.667], [1.965, 4.039, 22.667], [1.961, 1.375, 24.349], [0.423, 4.039, 24.881], [-1.116, 1.375, 25.467]]}, "structure_relaxed_in_r2scan": {"lattice_angstrom": [[4.614, 2.664, 0.0], [-4.614, 2.664, 0.0], [-2.635, 0.488, 41.948]], "species": ["W", "W", "W", "Zr", "W", "Zr", "Si", "Si", "Si", "C", "C", "C", "Si", "Si", "Si", "C", "C", "C", "Si", "Si", "Si", "C", "C", "C", "Si", "Si", "Si", "C", "C", "C", "Si", "Si", "Si", "C", "C", "C", "Si", "Si", "Si", "C", "C", "C", "Si", "Si", "Si", "C", "C", "C", "Si", "Si", "Si", "C", "C", "C", "Si", "Si", "Si", "C", "C", "C", "Zr", "Si", "Zr", "Si", "Si", "Zr", "W", "Zr", "W", "W", "W", "Zr", "W", "Zr", "W", "W", "W", "Zr", "W", "Zr"], "cartesian_positions_angstrom": [[1.529, 3.551, -14.796], [-0.763, 2.231, -14.798], [-0.759, 4.879, -14.796], [-3.074, 3.553, -13.15], [0.003, 3.554, -12.411], [-1.536, 0.888, -12.339], [-1.559, 2.74, -10.398], [-4.536, 2.646, -10.397], [1.485, 2.608, -10.398], [-1.536, 0.889, -9.828], [0.001, 3.552, -9.742], [-3.074, 3.553, -9.69], [3.077, 3.553, -7.909], [0.001, 3.552, -7.856], [-3.075, 3.552, -7.835], [1.544, 4.432, -7.25], [-1.533, 4.449, -7.25], [-0.009, 1.776, -7.25], [-0.006, 1.776, -5.351], [1.542, 4.435, -5.351], [-1.535, 4.445, -5.351], [1.538, 0.888, -4.728], [-1.537, 0.888, -4.718], [0.001, 3.552, -4.724], [1.538, 0.888, -2.832], [-1.538, 0.888, -2.832], [0.0, 3.552, -2.832], [-1.538, 2.664, -2.209], [0.0, 0.0, -2.209], [1.538, 2.664, -2.209], [-1.538, 2.664, -0.315], [0.0, 0.0, -0.315], [1.538, 2.664, -0.315], [1.538, 0.888, 0.315], [-1.538, 0.888, 0.315], [0.0, 3.552, 0.315], [1.538, 0.888, 2.203], [-1.538, 0.888, 2.203], [0.0, 3.552, 2.203], [0.0, 1.776, 2.826], [1.538, 4.44, 2.826], [-1.538, 4.44, 2.826], [-0.002, 1.774, 4.719], [1.536, 4.439, 4.72], [-1.542, 4.437, 4.721], [1.532, 0.886, 5.357], [-1.54, 0.886, 5.347], [-0.002, 3.55, 5.345], [-0.01, 3.548, 7.23], [-1.538, 0.89, 7.234], [-3.082, 3.546, 7.252], [-1.538, 2.66, 7.854], [1.535, 2.674, 7.848], [-0.016, 5.314, 7.869], [1.567, 2.681, 9.736], [-1.545, 2.697, 9.757], [0.016, 5.256, 9.775], [1.543, 0.892, 10.316], [-1.526, 0.92, 10.411], [-0.005, 3.51, 10.442], [0.304, 1.665, 11.992], [2.419, 3.748, 12.377], [-1.254, 3.989, 13.3], [-3.541, 2.639, 14.143], [1.065, 2.795, 14.285], [-1.131, 1.37, 15.439], [1.979, 1.356, 16.068], [0.413, 4.06, 16.646], [0.439, 1.381, 18.256], [2.745, 2.721, 18.259], [-1.862, 2.708, 18.254], [0.441, 4.047, 19.933], [-1.093, 1.382, 20.481], [1.983, 1.382, 21.037], [-0.323, 2.71, 22.708], [4.29, 2.713, 22.71], [1.981, 4.045, 22.705], [1.982, 1.379, 24.382], [0.443, 4.043, 24.922], [-1.093, 1.379, 25.501]]}}], "notes_on_the_results": {"notes": ["in its cell the two crystals have mixed, so the interface isn't abrupt: the barrier there is that of the mixed layer found, and not of the contact's own crystal and face, and the interface energy includes the heat of that reaction, as far as this thin cell and short search let it go", "the search could add or remove atoms at the chemical potentials given, as if from a reservoir, and the interface energy includes what that gained; had the two crystals been their only source, with pure elements left over, the same cells would give 1.30 J/m², or less if those elements reacted in turn"]}, "run_times": ["structure search with the learned potential PET-MAD (80 atoms): 467 s on 16 vCPUs (AMD EPYC).", "r²SCAN relaxation in our DFT code (80 atoms): 189 s on 16 vCPUs (Intel Xeon).", "r²SCAN single point in our DFT code (80 atoms): 124 s on 16 vCPUs (AMD EPYC)."]}